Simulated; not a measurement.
{"formula": "ReGe2", "space_group": "C2/m", "property": "optical response and colour of a metal", "method": {"name": "r²SCAN", "program": "dft", "known_error": "In our tests on 21 metals, its reflectance near 633 nm missed the measured one by 4 percentage points in the median, but by 19 to 28 in copper, TiN and AuAl₂, and in an earlier test by 38 in VN."}, "notes": ["The spectrum is that of independent particles, without local fields or spin–orbit coupling. The free electrons' damping isn't calculated, but taken as 0.1 eV. The transitions between bands are smeared by 0.1 eV, and their lifetimes, which would smooth peaks and dips, are left out.", "A reflectance is a flat surface's at normal incidence, and the colour is that of its mirror reflection in daylight. They and ε are means over polarisations. The film is free-standing and has that mean ε, and the sunlight is AM1.5G. The sphere is far smaller than the wavelength, and a value for a range is a mean over photon energy. The dip is the lowest clear local minimum from 390 to 750 nm, and its place is only rough.", "The lowest plasmon is taken as the first energy at which ε₁ rises through zero with an ε₂ under 2, or under 5 if that zero is sharp. The strongest peak of energy loss can lie far higher. Over 8 eV ε₁ often grazes zero, so the plasmon can be many eV wide, and another zero could have counted. Its energy hasn't been tested against measurement."], "structure": {"cell": {"a": 9.048, "b": 3.209, "c": 7.522, "beta": 117.84}, "sites": [["Re", "4i", 0.1502, 0, 0.1899], ["Ge", "4i", 0.1497, 0, 0.5404], ["Ge", "4i", 0.4001, 0, 0.1118]], "relaxed_in": "r²SCAN", "starting_structure": "a calculated one from the Materials Project"}, "values": {"unscreened_plasma_energy_of_free_electrons_eV": 1.91, "least_unscreened_plasma_energy_over_polarisations_eV": 1.43, "polarisation_of_plasmon_and_onset": "in the direction in which the crystal conducts best", "lowest_plasmon_eV": 20.55, "interband_onset_eV": null, "reflectance_percent": {"450 nm": 44, "550 nm": 40, "633 nm": 42, "650 nm": 42}, "permittivity_at_633_nm": {"ε1": 14, "ε2": 13}, "dip_in_reflectance": {"wavelength_nm": 560, "reflectance_percent": 40}, "interband_ε2": {"0.5 eV": 28, "0.75 eV": 21, "1 eV": 16, "1.25 eV": 14, "1.5 eV": 13, "2 eV": 12, "3 eV": 15, "5 eV": 19}, "colour_CIELAB": {"L*": 70, "a*": 2, "b*": -3, "C*": 4}, "sunlight_absorbed_by_an_opaque_piece_percent": 56, "daylight_through_a_10_nm_film_percent": 33, "width_of_hyperbolic_range_eV": 0.0, "absorption_of_a_small_sphere_in_water_um2_per_um3": {"400 to 700 nm": 5.8, "700 to 1350 nm": 4.1}, "mean_interband_ε2_from_800_to_2500_nm": 17}, "ground_state": {"method": "r²SCAN", "program": "dft", "energy_above_hull_meV_per_atom": 34, "magnetic_order": "none"}, "notes_on_the_results": {"notes": ["The free electrons' plasma energy is 1.91 eV (2.5 along c, 1.6 along b and 1.4 perpendicular to the bc plane). The plasmon is given for light polarised in the direction in which the crystal conducts best. That polarisation's ε₁ first rises through zero at 0.40 eV, but with an ε₂ of 35 that is too damped to count as a plasmon. The lowest zero that is sharp, or has little loss, is the plasmon at 20.55 eV.", "Up to 8 eV, the mean ε₂ of the transitions between bands has a local peak of 21 at 4.4 eV. For light polarised in the direction in which the crystal conducts best, the ε₂ of the transitions between bands is already over 1 at 0.3 eV, the lowest energy that is looked at, so no onset is given. A clear window, in which it stays under 1 just above the plasmon, is looked for only where the plasmon lies under 5 eV.", "At 633 nm, by axis, ε is 12 + 17i at 6° from c, 13 + 5.1i along b and 17 + 16i nearly perpendicular to the bc plane. Depending on the polarisation, the reflectance runs from 34 to 46%, a contrast of 12 points.", "The absorption of a small sphere of it in water has no strong, clear peak between 0.5 and 5 eV, but rises to 26 μm² per μm³ by 5 eV. The sphere's plasmon needs ε₁ near −3.5 and a small ε₂.", "From 4.55 eV to 6.06 eV, ε₁ is negative for one polarisation and positive for another, and that is the widest of several such stretches. But to count as hyperbolic it has to be larger in size than ε₂ in both, and no such range is 0.05 eV wide. Within that stretch it comes nearest at 5.30 eV, where ε is −2.7 + 20i at 7° from a and 2.1 + 17i nearly perpendicular to the ab plane."]}, "run_times": {"this_property": ["r²SCAN single point with independent-particle optics (6 atoms, 675 k-points, 40 empty bands): 26 min on 4 vCPUs (AMD EPYC)."]}}